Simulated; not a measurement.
{"step": "SiH3F* → SiH2F* + H*", "face": "ZrSi₂(021)", "about": "Part of a network of reactions for the thermal atomic layer deposition of ZrSi2 on itself. The slab was cut from the crystal at rev-vdW-DF2's lattice (a = 3.698, b = 14.789, c = 3.674 Å), and is 8.9 Å thick, with its lowest 56% of atoms held and Si outermost. In rev-vdW-DF2 it had the lowest surface energy, by only 2.8%, of 36 endings of 9 low-index faces that aren't polar, each in its smallest cell, at chemical potentials midway between those of the film's equilibria with its two neighbouring solids. In rev-vdW-DF2's tests of this slab with Cl, CO and an adatom, a finer k-mesh than the energies' moved an energy of adsorption by up to 0.02 eV (1.3%), a wider cell (where the site was the same) by 0.03 eV (2.3%), and more held layers by 0.10 eV (7.1%), where the percentages are of those energies' mean size. By rev-vdW-DF2's static energies this ending would take up more Si even at the film's Si-poor limit, so a lone fragment here binds to a face that would probably be partly covered.", "method": "Plane-wave PAW DFT in our DFT code. rev-vdW-DF2 made the structures and vibrations, from starts that learned potentials proposed, and r²SCAN+rVV10, optB88-vdW and RPBE are single points on those structures. optB88-vdW is close kin to rev-vdW-DF2, so their agreement shows little, and RPBE has no dispersion, so it binds large fragments too weakly. A star marks what is adsorbed. Each fragment is alone in its cell on a clean face, where a film that grows is crowded and rough. Energies are electronic, with no zero-point energy unless they say so. The slab is Zr18Si36, with its lowest 30 atoms held, in a cell of 0.92 nm² by 25 Å, with a dipole correction. Its k-mesh is 2×2 shifted for structures and 3×3 for energies, which are extrapolated from a Gaussian smearing of 0.2 eV. Each energy had a search for lower electronic states. rev-vdW-DF2's also tested for a magnet, and the other methods have spin only where it found one. Wavenumbers are with the slab held still, so by the reduced mass the stretch of a bond to one of its atoms is too low, by up to about half where that atom is much the lighter. Reactants and products are each at their lowest found, and apart, from runs that aren't among those timed here. For a metal complex that any cycle doses, a whole silane, H2, O2, O3 and N2O, that is only among the forms in which it lands from the gas. Free molecules and solids were relaxed in rev-vdW-DF2 too, in cells and meshes of their own, and each method has one cutoff for them and the slab. Atoms count as bonded within 1.22 times the sum of their covalent radii plus 0.1 Å, and hollows of different stacking aren't told apart.", "search": "The learned potential PET-MAD began 18 scans and 40 guesses with the bonds half made, and refined the lowest, which it also tried at 24 other places. Another learned potential climbed from 32 copies of the lowest tops. DFT tried 4 of the lowest paths, and a lower one may exist. Moves between sites and conformers are taken to be faster than the step. One calculator jumped between all these structures, which is the likely cause of any warning on its trajectory's energy.", "known_errors": ["Against 15 barriers of small molecules on Ru, Rh, Ir and NiAl, derived from measurements (three are those of functionals that match molecular beams, one of them RPBE), the mean absolute error was 0.41 eV (46% of the mean size) in rev-vdW-DF2, 0.50 (55%) in r²SCAN+rVV10, 0.35 (39%) in optB88-vdW and 0.16 (18%) in RPBE. On average rev-vdW-DF2 put the 7 from the gas 0.56 eV (77%) too low, the 5 splittings on the surface 0.29 eV (31%) too low and the 3 recombinations 0.28 eV (22%) too high. In rev-vdW-DF2, 29 differences between them of over 0.2 eV (0.87 on average) were 58% off, and 86% had the right sign. So rev-vdW-DF2 missed our pass mark (0.2 eV and 25%, with differences under 50% off and 85% right in sign). RPBE met it. Trends between faces are barely tested. No measured case had a halogen, a precursor or a large ligand, or was on Mo or a silicide.", "A random 162 steps were searched again on PET-MAD alone, about three times as hard and from another seed. In rev-vdW-DF2 its top was over 0.1 eV lower (about 14% of a typical barrier) in 24, and that much higher in 11. Only 10 of the lower ones were converged saddles that lead to the products, and those were at most 0.5 eV lower.", "As a test of the program alone, VASP made r²SCAN+rVV10 single points on the same structures for 1099 steps of smaller fragments without spin. Its barriers differed from our DFT code's by a mean 0.004 eV (0.6% of their mean size), and by at most 0.03."], "outcome": "The top is a saddle that was converged on DFT's forces, with a negative curvature along its mode. DFT relaxations from its two sides gave the structures before and after it. Those could stop at 0.05 eV/Å, so either may be a shelf and no true minimum.", "top_above_the_reactants_eV": {"rev-vdW-DF2": 0.25, "r²SCAN+rVV10": 0.26, "optB88-vdW": 0.31, "RPBE": 0.28, "range": "0.06 eV, 22% of their mean size (0.06 eV without RPBE)"}, "top_above_the_free_molecule_eV": {"rev-vdW-DF2": -0.23, "r²SCAN+rVV10": -0.24, "optB88-vdW": -0.18, "RPBE": 0.28, "range": "0.52 eV, 224% of their mean size (0.06 eV without RPBE)", "signs": "differ, but only by RPBE's"}, "reaction_energy_eV": {"rev-vdW-DF2": -1.14, "r²SCAN+rVV10": -1.33, "optB88-vdW": -1.07, "RPBE": -1.02, "range": "0.31 eV, 27% of their mean size (0.26 eV without RPBE)", "signs": "agree"}, "rates": {"about": "By transition-state theory, at kT/h over the highest in free energy of the top and the two sides, with no tunnelling, diffusion or count of equivalent paths. Where two fragments meet, a constant is per site, and is to be multiplied by both coverages. The adsorbate's atoms vibrate harmonically on a rigid slab, with imaginary modes and those under 50 cm⁻¹ raised to that, which understates the entropy of what is loosely bound.", "°C": [200, 300, 400], "forward": {"rev-vdW-DF2_zero_point_change_to_the_top_eV": -0.07, "rev-vdW-DF2_prefactor_over_the_top_at_300_°C_per_s": "2.2e+12", "log10_rate_constant_per_s": {"rev-vdW-DF2": [10.3, 10.7, 11.0], "r²SCAN+rVV10": [10.3, 10.7, 11.0], "optB88-vdW": [9.7, 10.2, 10.6], "RPBE": [10.1, 10.5, 10.8], "range": [0.6, 0.5, 0.4], "range_without_RPBE": [0.6, 0.5, 0.4]}}, "backward": {"rev-vdW-DF2_zero_point_change_to_the_top_eV": -0.04, "rev-vdW-DF2_prefactor_over_the_top_at_300_°C_per_s": "1.5e+13", "log10_rate_constant_per_s": {"rev-vdW-DF2": [-1.4, 1.2, 3.0], "r²SCAN+rVV10": [-3.4, -0.5, 1.6], "optB88-vdW": [-1.2, 1.3, 3.1], "RPBE": [-0.3, 2.1, 3.8], "range": [3.1, 2.6, 2.2], "range_without_RPBE": [2.2, 1.8, 1.5]}}, "from_the_gas": {"about": "Of an ideal gas that is trapped at every collision, and then either leaves or takes this step, on 15 sites a nm².", "collisions_per_site_and_s_at_10_Pa": [11000.0, 10000.0, 9600.0], "log10_chance_per_collision": {"rev-vdW-DF2": [-0.7, -1.0, -1.2], "r²SCAN+rVV10": [-0.6, -0.9, -1.2], "optB88-vdW": [-1.2, -1.5, -1.6], "RPBE": [-6.1, -5.5, -5.1], "range": [5.5, 4.6, 3.9], "range_without_RPBE": [0.6, 0.6, 0.4]}}}, "in_rev-vdW-DF2": {"apart": {"SiH3F*": "Si to 1 Zr; H to 1 Zr", "SiH2F*": "Si to 1 Si and 1 Zr; H to 1 Zr", "H*": "H to 1 Si and 1 Zr"}, "along_the_path": {"before": {"eV_against_the_top_on_the_structures_mesh": -0.16, "parting_Si2–H3_Å": 1.52, "bonded": "Si to 1 Zr; H to 1 Zr"}, "top": {"eV_against_the_top_on_the_structures_mesh": 0.0, "parting_Si2–H3_Å": 1.73, "bonded": "Si to 1 Zr; H to 1 Zr"}, "after": {"eV_against_the_top_on_the_structures_mesh": -0.1, "parting_Si2–H3_Å": 2.3, "bonded": "Si to 1 Si and 1 Zr; H to 1 Si and 1 Zr"}}, "at_the_top": {"bonds_to_the_slab_Å": {"Si2–Zr(s)": [2.98], "H3–Zr(s)": [2.0]}, "own_bonds_Å": {"F1–Si2": 1.63, "Si2–H3": 1.73, "Si2–H4": 1.5, "Si2–H5": 1.49}, "bader_charge_e": -0.34, "bader_charges_e": {"F1": -0.86, "Si2": 2.35, "H3": -0.54, "H4": -0.64, "H5": -0.65}, "work_function_eV": {"clean": 4.95, "with_it": 5.22}, "d_band_centre_of_the_bonded_atoms_when_clean_eV": 1.3, "largest_move_of_a_slab_atom_Å": 0.18, "wavenumbers_cm-1": "264i 34 61 133 172 338 494 708 739 791 813 893 1496 2094 2144", "structure_Å": "F1 0.00 0.00 2.74; Si2 0.10 1.39 1.89; H3 0.83 0.50 0.60; H4 -1.10 2.17 2.35; H5 1.35 2.08 2.31; Zr(s) -0.18 0.99 -1.05"}}, "notes": ["SiH3F* is taken as it lands from the gas, with no full bond from its Si to the slab. A form with one may be much lower, and may be the one in which it lands on another face."], "run_times": ["a search for a fragment's poses with the learned potential PET-MAD (59 atoms): 153 s on 16 vCPUs (Intel Xeon).", "a search for a step's saddles with the learned potential PET-MAD (59 atoms): 758 s on 16 vCPUs (Intel Xeon).", "rev-vdW-DF2 search for a saddle and its ends in our DFT code, with the learned potential PET-MAD choosing the steps, 2 runs (59 atoms): 335 to 346 s each on 16 vCPUs (AMD EPYC, Intel Xeon).", "rev-vdW-DF2 relaxation of a slab in our DFT code (54 atoms): 18 s on 16 vCPUs (AMD EPYC).", "rev-vdW-DF2 single point on a slab in our DFT code, with a search for lower electronic states, 3 runs (54 to 59 atoms): 11 to 157 s each on 16 vCPUs (AMD EPYC, Intel Xeon).", "r²SCAN+rVV10 single point on a slab in our DFT code, with a search for lower electronic states, 2 runs (54 to 59 atoms): 51 to 105 s each on 16 vCPUs (AMD EPYC, Intel Xeon).", "optB88-vdW single point on a slab in our DFT code, with a search for lower electronic states, 2 runs (54 to 59 atoms): 44 to 50 s each on 16 vCPUs (Intel Xeon).", "RPBE single point on a slab in our DFT code, with a search for lower electronic states, 2 runs (54 to 59 atoms): 16 to 23 s each on 16 vCPUs (AMD EPYC, Intel Xeon).", "searches for saddles and their ends with a learned potential, and not DFT (59 atoms): 24 s on one shared H100.", "rev-vdW-DF2 force constants of an adsorbate by finite differences in our DFT code (59 atoms): 380 s on 16 vCPUs (AMD EPYC)."]}